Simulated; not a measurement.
{"formula": "C9H15CoNO7P2", "space_group": "Cc", "property": "relaxed structure and formation energy", "method": {"name": "r²SCAN+rVV10", "program": "dft", "known_error": "On molecular and organic crystals with hydrogen in our tests, none with a Hubbard U, it put 14 formation energies 0.1 eV per atom below their measured enthalpies, and made volumes 5% too small, on average. Its competing phases and elements may have used any of our builds. Put on one zero, their energies agreed within 0.13 meV per atom in nine of ten, but about one magnetic run in fifty ended in another state."}, "notes": ["The hull is built from a list of measured and predicted phases of these elements, in the same method. Most of those were relaxed by a learned potential and then loosely by DFT, which in a few left the potential's cell as it was.", "In our tests the cohesive energies of 22 transition metals missed by 0.4 eV per atom on average, and a compound carries its elements' errors in proportion.", "The formation energy leaves out zero-point energy, which matters with so much hydrogen.", "An organic compound can lie far above the hull and still keep, since its bonds change only over high barriers.", "The groups are judged by their atoms' distances, and leave out bonds to metals.", "A label such as H1 counts that element's sites, in the structure's order.", "Our list of phases has no other structure of this formula, so none was compared.", "Without a U, the gap in r²SCAN+rVV10 of a compound with moments on an open d shell can be several times too narrow.", "r²SCAN+rVV10 can choose the wrong magnetic order, or give one to a crystal that really has none."], "structure": {"cell": {"a": 8.457, "b": 26.072, "c": 6.16, "beta": 113.33}, "sites": [["N", "4a", 0.004, 0.1169, -0.0002], ["H", "4a", 0.0231, 0.2296, 0.7016], ["H", "4a", 0.0563, 0.1538, 0.3329], ["H", "4a", 0.0689, 0.3208, 0.8178], ["H", "4a", 0.0629, 0.4521, 0.2747], ["H", "4a", 0.0661, 0.4441, 0.0253], ["H", "4a", 0.1031, 0.405, 0.7124], ["H", "4a", 0.1336, 0.1358, 0.7836], ["H", "4a", 0.1581, 0.0942, 0.347], ["H", "4a", 0.2469, 0.1539, 0.0842], ["H", "4a", 0.2525, 0.3563, 0.3827], ["H", "4a", 0.2563, 0.0269, 0.6839], ["H", "4a", 0.293, 0.2949, 0.7001], ["H", "4a", 0.3428, 0.204, 0.8211], ["H", "4a", 0.3518, 0.3481, 0.1832], ["H", "4a", 0.475, 0.1451, 0.622], ["Co", "4a", 0.4023, 0.4606, 0.3501], ["C", "4a", 0.0101, 0.2954, 0.9036], ["C", "4a", 0.0386, 0.1154, 0.2539], ["C", "4a", 0.1657, 0.1243, 0.966], ["C", "4a", 0.357, 0.2697, 0.6201], ["C", "4a", 0.3708, 0.3442, 0.3682], ["C", "4a", 0.3827, 0.2183, 0.6852], ["C", "4a", 0.4082, 0.2893, 0.4468], ["C", "4a", 0.4577, 0.1855, 0.5754], ["C", "4a", 0.4856, 0.2561, 0.3402], ["P", "4a", 0.2852, 0.0636, 0.0151], ["P", "4a", 0.3762, 0.4214, 0.8063], ["O", "4a", 0.1378, 0.4436, 0.1951], ["O", "4a", 0.1643, 0.0217, 0.0285], ["O", "4a", 0.2106, 0.387, 0.711], ["O", "4a", 0.3305, 0.0544, 0.7921], ["O", "4a", 0.3488, 0.4699, 0.6553], ["O", "4a", 0.4366, 0.4317, 0.066], ["O", "4a", 0.4521, 0.0686, 0.229]], "relaxed_in": "r²SCAN+rVV10", "before_relaxation": {"source": "a measured one from the Crystallography Open Database", "space_group": "Cc", "cell": {"a": 8.536, "b": 26.53, "c": 6.218, "beta": 113.31}, "sites": [["N", "4a", 0, 0.1161, 0], ["H", "4a", 0.0204, 0.2289, 0.7246], ["H", "4a", 0.0347, 0.1485, 0.312], ["H", "4a", 0.0621, 0.3128, 0.8245], ["H", "4a", 0.1047, 0.436, 0.301], ["H", "4a", 0.1182, 0.4224, 0.0935], ["H", "4a", 0.1312, 0.4049, 0.7209], ["H", "4a", 0.1398, 0.1353, 0.8115], ["H", "4a", 0.1463, 0.0999, 0.3406], ["H", "4a", 0.2328, 0.1486, 0.0785], ["H", "4a", 0.2655, 0.3536, 0.3827], ["H", "4a", 0.2741, 0.031, 0.723], ["H", "4a", 0.3071, 0.2906, 0.6876], ["H", "4a", 0.3496, 0.2069, 0.7861], ["H", "4a", 0.3539, 0.3469, 0.2078], ["H", "4a", 0.4722, 0.1544, 0.5981], ["Co", "4a", 0.4018, 0.4605, 0.348], ["C", "4a", 0.0099, 0.292, 0.8969], ["C", "4a", 0.0344, 0.1144, 0.2548], ["C", "4a", 0.164, 0.1233, 0.9689], ["C", "4a", 0.3587, 0.27, 0.6135], ["C", "4a", 0.3724, 0.3447, 0.3719], ["C", "4a", 0.3831, 0.2199, 0.6719], ["C", "4a", 0.4095, 0.2906, 0.4454], ["C", "4a", 0.4577, 0.1885, 0.561], ["C", "4a", 0.4855, 0.2584, 0.338], ["P", "4a", 0.2828, 0.0639, 0.0185], ["P", "4a", 0.3756, 0.4225, 0.8064], ["O", "4a", 0.1375, 0.4456, 0.1951], ["O", "4a", 0.1643, 0.0227, 0.0308], ["O", "4a", 0.2104, 0.3894, 0.7086], ["O", "4a", 0.3277, 0.0553, 0.7978], ["O", "4a", 0.3534, 0.4704, 0.6612], ["O", "4a", 0.434, 0.432, 0.0629], ["O", "4a", 0.4472, 0.0696, 0.2289]]}}, "values": {"formation_energy_eV_per_atom": -0.67, "energy_above_hull_meV_per_atom": 136, "cohesive_energy_eV_per_atom": 4.71, "band_gap_eV": 1.93, "gap_is_direct": false, "least_direct_gap_eV": 1.95, "density_g_per_cm3": 1.97, "volume_Å3_per_atom": 8.91, "magnetic_order": "antiferromagnetic", "kind_of_order_is_decided_in_this_method": true, "net_moment_μB_per_formula_unit": 0.0, "covalent_groups_of_non_metals_per_formula_unit": {"C9H13NO6P2": 1, "H2O": 1}, "dimensions_of_bonding": 1, "is_polar": true, "nearest_neighbours_Å": {"H–O": 0.97, "H–C": 1.08, "C–C": 1.39, "N–C": 1.47, "P–O": 1.5, "Co–O": 2.03}, "neighbours": {"N": "3 C (1 at 1.47, 1 at 1.48 and 1 at 1.49 Å) and 1 Co at 2.24 Å", "H1, H2, H3, H7, H8, H9, H10, H12, H13, H14 and H15": "1 C at 1.08 to 1.10 Å", "H4": "1 O at 0.97 Å, facing 1 O at 2.02 Å (O–H···O 149°)", "H5 and H11": "1 O at 0.98 to 1.01 Å, facing 1 O at 1.59 to 1.72 Å (O–H···O 168 to 171°)", "H6": "1 O at 1.03 Å, facing 1 O at 1.49 Å (O–H···O 177°)", "Co": "5 O at 2.03 to 2.12 Å and 1 N at 2.24 Å [CoO₅N octahedron, angles 80 to 109°]", "C1, C4, C6, C8 and C9": "1 H at 1.08 to 1.09 Å and 2 C at 1.39 to 1.40 Å (C–C–C 120 to 121°)", "C2 and C3": "2 H at 1.09 to 1.10 Å (107 to 109° apart), 1 N at 1.47 to 1.48 Å and 1 P at 1.81 to 1.84 Å (N–C–P 110 to 111°)", "C5": "2 H at 1.09 Å (107° apart), 1 N at 1.49 Å and 1 C at 1.50 Å (N–C–C 117°)", "C7": "3 C (2 at 1.40 and 1 at 1.50 Å)", "P1 and P2": "3 O at 1.50 to 1.58 Å and 1 C at 1.81 to 1.84 Å", "O1": "2 H at 0.97 and 0.98 Å (107° apart) and 1 Co at 2.10 Å", "O2 and O6": "1 P at 1.50 to 1.52 Å and 1 Co at 2.03 to 2.10 Å (P–O–Co 114 to 152°)", "O3 and O4": "1 H at 1.01 to 1.03 Å and 1 P at 1.57 to 1.58 Å", "O5": "1 P at 1.53 Å and 2 Co at 2.11 and 2.12 Å", "O7": "1 H at 1.49 Å (bonded to another atom) and 1 P at 1.51 Å"}, "shortest_distances_of_other_pairs_Å": {"Co–Co": 3.7}, "lowest_mixture_of_other_formulas": [{"formula": "NH4H2PO4", "space_group": "Fdd2", "share_of_atoms": 0.343, "formation_energy_eV_per_atom": -1.296, "structure_is_from": "the Materials Project"}, {"formula": "CH4", "space_group": "I-43m", "share_of_atoms": 0.311, "formation_energy_eV_per_atom": -0.258, "structure_is_from": "the Materials Project"}, {"formula": "C", "share_of_atoms": 0.195}, {"formula": "Co2P2O7", "space_group": "P2_1/c", "share_of_atoms": 0.09, "formation_energy_eV_per_atom": -2.029, "structure_is_from": "the Materials Project"}, {"formula": "CoH2P2O7", "space_group": "C2/c", "share_of_atoms": 0.049, "formation_energy_eV_per_atom": -1.898, "structure_is_by_analogy": true}, {"formula": "Co2P", "space_group": "Fm-3m", "share_of_atoms": 0.012, "formation_energy_eV_per_atom": -0.465, "structure_is_by_analogy": true}], "energy_above_that_mixture_meV_per_atom": 136}, "measured": ["The calculation began from the structure of COD 4341619 (Cai et al., Inorganic chemistry, 2014, doi:10.1021/ic5021737)."], "notes_on_the_results": {"notes": ["DFT reaches this structure both by itself and after a learned potential has taken the relaxation's first steps. No distortion of lower symmetry was looked for, except any that an order of spins or orbitals brings, so the crystal may be unstable against one.", "Through its 1 N and 5 O, Co shares corners with 2 Co (Co–O–Co 122°) and 4 P. Through its 3 O, P1 shares a corner with 1 Co. Through its 3 O, P2 shares corners with 3 Co. That count leaves out C.", "The strongest bonds, judged by their lengths, form chains, and the shortest contact between those is H–O at 1.49 Å. Between atoms other than H it is O–O at 2.51 Å.", "The formation energy is relative to N₂ molecules, H₂ molecules, ferromagnetic fcc Co (lower in r²SCAN+rVV10 than its usual form), graphite, black P (measured enthalpies usually start from red P or else from white P, which lies higher) and O₂ molecules.", "The Co₂P in the mixture lies 40 meV per atom below a measured form, which is in space group Pnma (COD 9009202).", "The band gap is indirect, from Γ to the zone-boundary point k = (0, 0, 0.5). The least direct gap lies at the zone-boundary point k = (0, 0, 0.5). Here k is in the reciprocal axes of the conventional cell."]}, "run_times": {"relaxation_and_ground_state": ["The learned potential PET-OMat, first guess at the structure, which DFT may not use (70 atoms): 49 s on 4 vCPUs (AMD EPYC).", "r²SCAN+rVV10 single point, 15 runs: from 12 s (70 atoms, 12 k-points, light settings) to 59 s (70 atoms, 20 k-points, spin-polarised, light settings) on 16 vCPUs (AMD EPYC), summing to 9.6 min.", "r²SCAN+rVV10 relaxation, 5 runs (70 atoms, spin-polarised): from 71 s (12 k-points, 10 steps) to 3.4 min (15 k-points, 9 steps) on 16 vCPUs (AMD EPYC), summing to 14 min.", "r²SCAN+rVV10 single point with band energies, 2 runs (70 atoms, 72 k-points, spin-polarised): 3.8 min (bands at 30 k-points) and 4.1 min (bands at 62 k-points) on 16 vCPUs (AMD EPYC).", "Together these used 8.3 vCPU-hours."]}}